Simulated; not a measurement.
{"material": "amorphous Ti₅₇Hf₂₆Ta₁₇ oxide", "nominal_atomic_percent": {"Hf": 8.43, "O": 67.59, "Ta": 5.51, "Ti": 18.48}, "how_its_cells_were_made": "The learned potential PET-MAD-S 1.6 cooled 6 melts of about 100 atoms (starting temperature 3000 to 4200 K) at 67 to 93 K/ps, with its pressure corrected to DFT's, to 45% of their starting temperature, and then to 300 K in a few ps. VASP, in r²SCAN+rVV10 without spin, then relaxed each glass's atoms and volume at 0 K. Springs kept the hot anions from pairing. So fast a quench leaves more disorder than a real glass has, and the composition may really crystallise or unmix.", "cell": "Number 2 of 6. One cell's values scatter about the glass's.", "atoms_in_the_cell": {"Hf": 8, "O": 69, "Ta": 6, "Ti": 19}, "structure": {"method": "A learned potential's quench, last relaxed in r²SCAN+rVV10 by our DFT code.", "cubic_cell_side_angstrom": 10.628, "positions_angstrom": {"Hf": [[10.22, 10.06, 4.59], [0.96, 10.4, 7.52], [9.44, 7.23, 1.06], [3.19, 8.13, 5.43], [6.8, 7.52, 3.27], [2.14, 7.79, 9.86], [3.26, 0.11, 9.97], [0.24, 4.82, 9.57]], "O": [[8.82, 6.99, 7.44], [3.97, 6.54, 6.6], [7.23, 6.62, 5.0], [9.47, 0.85, 0.97], [8.15, 8.63, 2.13], [2.37, 9.25, 8.47], [1.63, 6.94, 5.95], [4.41, 8.92, 9.86], [0.6, 5.86, 7.82], [1.59, 1.06, 9.03], [9.84, 5.3, 5.65], [8.88, 2.69, 7.49], [2.98, 6.18, 9.02], [8.26, 6.09, 2.48], [3.97, 4.27, 7.82], [6.87, 0.6, 2.19], [6.93, 9.76, 10.36], [4.45, 0.53, 0.89], [5.73, 9.67, 7.58], [9.92, 0.14, 8.84], [0.47, 10.2, 2.73], [4.71, 2.3, 6.73], [9.89, 0.34, 6.36], [9.93, 2.92, 9.92], [4.38, 3.1, 2.33], [3.46, 2.12, 4.56], [4.43, 4.5, 0.38], [3.93, 10.04, 5.66], [1.86, 9.57, 0.39], [1.63, 3.73, 8.2], [8.09, 9.41, 7.74], [3.45, 2.38, 9.92], [6.99, 4.92, 6.72], [1.45, 9.63, 5.51], [8.21, 3.05, 4.98], [7.0, 3.29, 2.9], [9.48, 9.05, 0.05], [3.02, 5.37, 2.96], [1.71, 4.4, 0.27], [6.39, 4.31, 9.01], [5.28, 8.76, 2.36], [2.95, 7.39, 1.06], [2.63, 8.04, 3.53], [0.29, 6.97, 10.07], [0.34, 7.66, 2.18], [2.32, 4.32, 5.59], [3.14, 10.54, 3.14], [6.41, 7.34, 7.36], [0.1, 8.5, 7.71], [8.85, 4.85, 8.74], [2.13, 1.32, 6.65], [7.16, 0.96, 6.18], [8.81, 0.61, 3.8], [1.89, 3.08, 2.73], [6.99, 9.08, 4.74], [5.59, 0.86, 4.31], [1.42, 1.65, 0.86], [7.39, 3.81, 0.6], [4.14, 0.66, 8.26], [9.8, 3.1, 2.58], [9.7, 5.17, 0.67], [5.65, 6.64, 9.51], [4.96, 4.54, 4.73], [0.78, 1.33, 4.35], [4.85, 7.26, 4.42], [5.62, 6.02, 2.26], [7.93, 7.36, 9.71], [7.5, 1.5, 9.11], [9.51, 8.26, 5.26]], "Ta": [[4.97, 10.58, 2.54], [2.36, 5.39, 7.14], [3.14, 2.41, 7.96], [5.25, 0.53, 6.51], [7.32, 1.66, 4.0], [6.07, 8.59, 9.12]], "Ti": [[8.14, 10.16, 1.05], [3.28, 3.86, 4.08], [1.62, 8.92, 2.15], [7.9, 3.22, 9.43], [8.66, 4.34, 1.93], [0.51, 1.87, 2.58], [5.71, 4.17, 1.83], [8.49, 0.88, 7.58], [4.63, 5.14, 9.36], [2.46, 0.7, 4.81], [2.8, 3.22, 0.95], [3.83, 6.86, 2.55], [9.31, 8.56, 8.84], [8.6, 4.13, 6.31], [7.67, 8.21, 6.12], [10.37, 6.88, 6.36], [5.57, 5.87, 5.72], [7.35, 5.98, 8.46], [0.01, 1.3, 10.24]]}}, "density": {"method": "The volume that VASP's r²SCAN+rVV10 gave after the learned potential's quench.", "known_error": "It was 4% from the measured density (root mean square) in 45 oxide glasses and dense films.", "g_per_cm3": 6.26}, "thermal_conductivity": {"method": "Calculated by the harmonic theory of Allen and Feldman, in r²SCAN+rVV10 without spin, by our plane-wave PAW DFT code. That relaxed the cell's atoms again at its volume, to 0.003 eV/Å, and found its force constants by perturbation theory, at 500 eV and Γ. They were interpolated to 4×4×4 wavevectors, with the long-ranged forces of the Born charges. A mode's diffusivity sums its couplings to the others by the heat flux, and we gave that sum's delta function a Gaussian's standard deviation of 1.2 meV, which is four spacings of the lower half of the modes. The modes have Bose–Einstein statistics, and the structure is frozen at every temperature. Anharmonicity, the long free paths of sound waves, any electrons' heat and a film's interfaces are left out.", "known_error": "It usually reads low, and it failed its check on films. For about 55 bulk oxide glasses at room temperature, it gave a median 0.8 of the measured value, and 0.65 to 1.1 for eight in ten. About a quarter of those were measured as diffusivities, which we multiplied by our own heat capacities. For 19 oxide and nitride films the median was 0.8 too, but that range was 0.5 to 1.6, and it predicted the changes between one laboratory's films no better than assuming none. In–Zn and In–Ga–Zn oxides read 0.45 to 0.75, and no oxide of Hf or Zr could be checked. Other temperatures are nearly unchecked, and the cold values can be much lower still, as Si₃N₄'s was at 100 K.", "at_300_k_w_per_m_k": 0.941, "along_x_y_and_z_at_300_k_w_per_m_k": [0.949, 0.943, 0.932], "by_temperature_w_per_m_k": {"100 K": 0.414, "150 K": 0.606, "200 K": 0.753, "250 K": 0.862, "300 K": 0.941, "400 K": 1.04, "500 K": 1.1, "600 K": 1.14}}, "dielectric_response": {"method": "Perturbation theory in r²SCAN+rVV10 by our DFT code, on a shifted 2×2×2 mesh, with the ions' part from the harmonic modes at Γ. One soft mode can dominate that part in a cell.", "known_error": "These weren't themselves checked against measurements. In 356 oxide cells both constants were a median 2% above those of a method in VASP, whose static constant erred by about 25% against measured oxides. That one was 1.6 to 1.8 times too high for five of nine films with much La or Zr, and only 0.4 to 0.6 of the four highest measured constants, those of Nb₂O₅, SrTa₂O₆, LaLuO₃ and a bismuth borate.", "electronic_dielectric_constant": 5.11, "static_dielectric_constant": 26.6, "mean_born_charges_e": {"Hf": 5.42, "O": -2.58, "Ta": 6.21, "Ti": 5.13}}, "run_times": ["r²SCAN+rVV10 relaxation, perturbation theory with a field and Allen–Feldman sums in our DFT code (102 atoms): 670 s on 16 vCPUs (AMD EPYC)."]}